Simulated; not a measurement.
{"formula": "GaTe", "space_group": "C2/m", "property": "the elastic constants, and the bulk, shear and Young's moduli, in a hybrid", "method": {"name": "small strains in a hybrid, starting from the crystal as relaxed in B3LYP", "program": "dft", "run_in": "B3LYP", "as_run": ["The DFT code strained the relaxed crystal in B3LYP. Its stresses are corrected for a coarse k-mesh by runs of r²SCAN."], "by_quantity": ["elastic constant C₁₁, elastic constant C₁₂, elastic constant C₁₃, elastic constant C₃₃, elastic constant C₄₄, elastic constant C₆₆: B3LYP; from a calculation that gave no moduli"], "in_general": "The crystal is strained slightly along each independent direction, in the hybrid that relaxed it and its own magnetic order. Each cell's atoms are relaxed on a coarse k-mesh, and r²SCAN's change of stress on a fine one corrects for that, except in a magnetic or correlated insulator, or where a strain nearly closes r²SCAN's gap. The moduli are Hill's means at 0 K. The DFT code relaxes the crystal and each strained cell's atoms, and gives the stresses. Our own scripts combine them and fit the constants."}, "notes": ["The DFT code strained the relaxed crystal in B3LYP. Its stresses are corrected for a coarse k-mesh by runs of r²SCAN."], "caution": "Some of these results are doubtful; see the notes after them.", "values": {"bulk_modulus_in_GPa": null, "shear_modulus_in_GPa": null, "Young's_modulus_in_GPa": null}, "structure": {"cell": {"a": 24.414, "b": 4.187, "c": 13.448, "beta": 123.71}, "sites": [["Ga", "4i", 0.0582, 0, 0.087], ["Ga", "4i", 0.28, 0, 0.6808], ["Ga", "4i", 0.3499, 0, 0.6011], ["Te", "4i", 0.0654, 0, 0.2982], ["Te", "4i", 0.3019, 0, 0.3656], ["Te", "4i", 0.3718, 0, 0.9187]], "relaxed_in": "B3LYP", "starting_structure": "a measured one from the Crystallography Open Database"}, "notes_on_the_results": {"notes": ["Elastic constants in GPa (atoms relaxed under strains of about 1%, x along a and y in the plane of a and b): C₁₁ = 0.9, C₁₂ = 1.0, C₁₃ = 4.7, C₂₂ = 45.1, C₂₃ = 6.1, C₃₃ = 27.2, C₄₄ = 11.4, C₅₅ = 5.0, C₆₆ = 2.1, C₁₅ = 2.2, C₂₅ = 2.8, C₃₅ = 11.6, C₄₆ = 4.8.", "No moduli are given, since a strain in the proportions ε₁ = 1, ε₃ = ε₅ = −0.1 costs too little to tell whether the crystal is mechanically stable."], "on_the_method": {"caveats": ["Its layers, chains or molecules are all but unbound in this functional, so its volume probably depends on where the relaxation stopped."]}}, "run_times": {"this_calculation": ["r²SCAN relaxation in a fixed cell for the elastic constants, 9 runs (12 atoms, 40 k-points): from 28 s to 46 s (both of those: 6 steps) on 16 vCPUs (AMD EPYC), summing to 5.0 min.", "B3LYP relaxation in a fixed cell for the elastic constants, 8 runs (12 atoms, 5 k-points): from 82 s to 2.4 min (both of those: 3 steps) on 16 vCPUs (AMD EPYC), summing to 16 min.", "r²SCAN single point for the elastic constants, 16 runs (12 atoms): from 7 s (5 k-points) to 23 s (40 k-points) on 4 vCPUs (AMD EPYC), summing to 3.6 min.", "Together these used 5.8 vCPU-hours."]}}